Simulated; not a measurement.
{"formula": "Zr4SiTe2", "space_group": "I4/mcm", "property": "optical response and colour of a metal", "method": {"name": "r²SCAN", "program": "dft", "known_error": "In our tests on 21 metals, its reflectance near 633 nm missed the measured one by 4 percentage points in the median, but by 19 to 28 in copper, TiN and AuAl₂, and in an earlier test by 38 in VN."}, "notes": ["The spectrum is that of independent particles, without local fields or spin–orbit coupling. The free electrons' damping isn't calculated, but taken as 0.1 eV. The transitions between bands are smeared by 0.1 eV, and their lifetimes, which would smooth peaks and dips, are left out.", "A reflectance is a flat surface's at normal incidence, and the colour is that of its mirror reflection in daylight. They and ε are means over polarisations. The film is free-standing and has that mean ε, and the sunlight is AM1.5G. The sphere is far smaller than the wavelength, and a value for a range is a mean over photon energy.", "The lowest plasmon is taken as the first energy at which ε₁ rises through zero with an ε₂ under 2, or under 5 if that zero is sharp. The strongest peak of energy loss can lie far higher. Over 8 eV ε₁ often grazes zero, so the plasmon can be many eV wide, and another zero could have counted. Its energy hasn't been tested against measurement."], "values": {"unscreened_plasma_energy_of_free_electrons_eV": 1.85, "least_unscreened_plasma_energy_over_polarisations_eV": 1.47, "polarisation_of_plasmon_and_onset": "along c", "lowest_plasmon_eV": 18.03, "interband_onset_eV": null, "reflectance_percent": {"450 nm": 40, "550 nm": 45, "633 nm": 51, "650 nm": 52}, "permittivity_at_633_nm": {"ε1": 1.1, "ε2": 19}, "interband_ε2": {"0.5 eV": 32, "0.75 eV": 32, "1 eV": 22, "1.25 eV": 24, "1.5 eV": 23, "2 eV": 17, "3 eV": 10, "5 eV": 13}, "colour_CIELAB": {"L*": 74, "a*": 1, "b*": 7, "C*": 7}, "sunlight_absorbed_by_an_opaque_piece_percent": 50, "daylight_through_a_10_nm_film_percent": 30, "width_of_hyperbolic_range_eV": 0.0, "absorption_of_a_small_sphere_in_water_um2_per_um3": {"400 to 700 nm": 16, "700 to 1350 nm": 4.9}, "mean_interband_ε2_from_800_to_2500_nm": 27}, "structure": {"cell": {"a": 10.975, "c": 5.214}, "sites": [["Zr", "16k", 0.083, 0.2018, 0], ["Si", "4a", 0, 0, 0.25], ["Te", "8h", 0.1462, 0.6462, 0]], "relaxed_in": "r²SCAN", "starting_structure": "a calculated one, made by putting other elements into a structure from the Materials Project or the Crystallography Open Database and relaxing it with the learned potential PET-OMat"}, "ground_state": {"method": "r²SCAN", "program": "dft", "energy_above_hull_meV_per_atom": 33, "magnetic_order": "none"}, "notes_on_the_results": {"notes": ["The free electrons' plasma energy is 1.85 eV (1.5 across c and 2.4 along c). The plasmon is given for light polarised along c, where the crystal conducts best. That polarisation's ε₁ first rises through zero at 0.83 eV, but with an ε₂ of 17 that is too damped to count as a plasmon. The lowest zero that is sharp, or has little loss, is the plasmon at 18.03 eV.", "Up to 8 eV, the mean ε₂ of the transitions between bands has a local peak of 13 at 5.0 eV. For light polarised along c, the ε₂ of the transitions between bands is already over 1 at 0.3 eV, the lowest energy that is looked at, so no onset is given. A clear window, in which it stays under 1 just above the plasmon, is looked for only where the plasmon lies under 5 eV.", "At 633 nm, depending on the polarisation, it reflects 53% across c and 49% along c, a contrast of 4 points.", "The absorption of a small sphere of it in water has no strong, clear peak between 0.5 and 5 eV, but rises to 37 μm² per μm³ by 5 eV. The sphere's plasmon needs ε₁ near −3.5 and a small ε₂.", "From 5.06 eV to 6.42 eV, ε₁ is negative for one polarisation and positive for another, and that is the widest of several such stretches. But to count as hyperbolic it has to be larger in size than ε₂ in both, and no such range is 0.05 eV wide. Within that stretch it comes nearest at 5.68 eV, where ε is 0.96 + 9.1i across c and −3.4 + 11i along c."]}, "run_times": {"this_property": ["r²SCAN single point with independent-particle optics (14 atoms, 192 k-points, 214 bands, k·p interpolation between the k-points): 2.2 min on 4 vCPUs (AMD EPYC)."]}}